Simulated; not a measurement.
{"fragment": "NBN", "formula": "BN2", "face": "Ru(10-15)", "about": "Part of a survey of atoms and small clusters of C, B, Si and P, some with N or O, which a precursor or co-reactant might leave in the thermal atomic layer deposition of Ru on itself. The slab was cut from the crystal at rev-vdW-DF2's lattice (a = 2.711, c = 4.276 Å), and is 7.2 Å thick, with its lowest 50% of atoms held. It has narrow (0001) terraces, between steps of both close-packed sorts. In rev-vdW-DF2's tests of this slab with Cl, CO and an adatom, a finer k-mesh than the energies' moved an energy of adsorption by up to 0.01 eV (0.6%), a wider cell (where the site was the same) by 0.01 eV (0.6%), and more held layers by 0.13 eV (7.0%), where the percentages are of those energies' mean size.", "method": "Plane-wave PAW DFT. rev-vdW-DF2 made the structures and vibrations, from starts that learned potentials proposed, and r²SCAN+rVV10, optB88-vdW and RPBE are single points on those structures. optB88-vdW is close kin to rev-vdW-DF2, so their agreement shows little, and RPBE has no dispersion, so it binds large fragments too weakly. A star marks what is adsorbed. Each fragment is alone in its cell on a clean face, where a film that grows is crowded and rough. Energies are electronic, with no zero-point energy unless they say so. The slab is Ru80, with its lowest 40 atoms held, in a cell of 1.35 nm² by 22.5 Å, with a dipole correction. Its k-mesh is 2×2 shifted for structures and 3×3 for energies, which are extrapolated from a Gaussian smearing of 0.2 eV. Each energy had a search for lower electronic states. rev-vdW-DF2's also tested for a magnet, and the other methods have spin only where it found one. Free molecules and solids were relaxed in rev-vdW-DF2 too, in cells and meshes of their own, and each method has one cutoff for them and the slab. Atoms count as bonded within 1.22 times the sum of their covalent radii plus 0.1 Å, and hollows of different stacking aren't told apart. Wavenumbers are with the slab held still, so by the reduced mass the stretch of a bond to one of its atoms is too low, by up to about half where that atom is much the lighter.", "search": "The learned potential PET-MAD relaxed 112 starts, which were made by docking it at random sites. It then tried 64 changes to the lowest. Another learned potential relaxed 144 more starts. DFT relaxed 5 of the proposed structures.", "known_errors": ["Against 9 binding energies of H, O and small molecules on Ru, Rh and Ir, derived from measurements, the mean absolute error was 0.33 eV (29% of the mean size) in rev-vdW-DF2, 0.49 (43%) in r²SCAN+rVV10, 0.33 (29%) in optB88-vdW and 0.29 (25%) in RPBE. In rev-vdW-DF2, all of them were too strong. RPBE's error is mostly that of NH₃ and two alkanes, which it binds too weakly or not at all. In rev-vdW-DF2, 7 differences between them of over 0.2 eV (0.61 on average) were 25% off, and 100% had the right sign. So rev-vdW-DF2 missed our pass mark (0.2 eV and 25%, with differences under 50% off and 85% right in sign). Trends between faces are barely tested. No measured case had a halogen, a precursor or a large ligand, or was on Mo or a compound.", "No measured case had B, Si, P, a bare cluster or a C–C scission, and the error in an energy of formation grows with each atom.", "A random 75 early fragments were searched again, about three times as hard and from another seed. In rev-vdW-DF2 that found a state over 0.1 eV lower (3% of a mean formation energy) in 6 of them, by at most 0.8 eV. The larger ones among them had had about 50 to 65 starts on PET-MAD, where later ones have 112."], "formation_energy_eV": {"reaction": "2 NH3(g) + BH3(g) → NBN* + 4.5 H2(g)", "rev-vdW-DF2": -1.97, "r²SCAN+rVV10": -1.89, "optB88-vdW": -1.9, "RPBE": -0.89, "range": "1.08 eV, 65% of their mean size (0.08 eV without RPBE)", "signs": "agree"}, "in_rev-vdW-DF2": {"bonded": "N to 3 Ru; B to 3 Ru; N to 2 Ru", "bonds_to_the_slab_Å": {"N1–Ru(s)": [2.03, 2.06, 2.26], "B2–Ru(s)": [2.21, 2.54, 2.56], "N3–Ru(s)": [1.99, 2.02]}, "own_bonds_Å": {"N1–B2": 1.41, "B2–N3": 1.41}, "bader_charge_e": -1.19, "bader_charges_e": {"N1": -1.48, "B2": 1.73, "N3": -1.45}, "work_function_eV": {"clean": 4.87, "with_it": 5.0}, "d_band_centre_of_the_bonded_atoms_when_clean_eV": -1.45, "largest_move_of_a_slab_atom_Å": 0.11, "wavenumbers_cm-1": "130 233 314 334 376 472 531 847 1369", "poses_and_their_eV_above_it_on_the_structures_mesh": [["N to 3 Ru; B to 3 Ru; N to 2 Ru", 0.0], ["N to 3 Ru; B to 3 Ru; N to 2 Ru", 0.06], ["N to 3 Ru (×2); B to 3 Ru", 0.06], ["N to 3 Ru; B to 4 Ru; N to 2 Ru", 0.08], ["N to 2 Ru; B to 3 Ru; N to 3 Ru", 0.1]], "structure_Å": "N1 0.00 0.00 0.41; B2 1.03 0.96 0.46; N3 2.21 1.54 0.95; Ru(s) 1.16 0.01 -1.53; Ru(s) -1.24 1.19 -0.66; Ru(s) -0.92 -1.50 -0.66; Ru(s) 3.45 0.33 -0.09; Ru(s) 3.11 2.99 -0.07"}, "run_times": ["a search for a fragment's poses with the learned potential PET-MAD (83 atoms): 361 s on 16 vCPUs (Intel Xeon).", "relaxations with a learned potential, and not DFT (83 atoms): 15 s on one shared H100.", "rev-vdW-DF2 relaxation of a slab, 6 runs (80 to 83 atoms): 45 to 308 s each on 16 vCPUs (AMD EPYC, Intel Xeon).", "rev-vdW-DF2 single point on a slab, with a search for lower electronic states, 3 runs (80 to 83 atoms): 29 to 981 s each on 16 vCPUs (AMD EPYC, Intel Xeon).", "r²SCAN+rVV10 single point on a slab, with a search for lower electronic states, 2 runs (80 to 83 atoms): 156 to 307 s each on 16 vCPUs (AMD EPYC, Intel Xeon).", "optB88-vdW single point on a slab, with a search for lower electronic states, 2 runs (80 to 83 atoms): 54 to 73 s each on 16 vCPUs (AMD EPYC).", "RPBE single point on a slab, with a search for lower electronic states, 2 runs (80 to 83 atoms): 37 to 48 s each on 16 vCPUs (AMD EPYC).", "rev-vdW-DF2 force constants of an adsorbate by finite differences in the DFT code (83 atoms): 912 s on 16 vCPUs (Intel Xeon)."]}